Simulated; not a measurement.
{"formula": "HfSnO4", "space_group": "Cmmm", "property": "point defect", "of": {"defect": "F on O's site", "site": ["O", "4h", 0.1957, 0, 0.5]}, "method": {"name": "HSE06 supercell at one k-point, with the atoms held where r²SCAN left them after a search in PBEsol, and corrected for its size", "program": "VASP 6.6.1, with our DFT code for the band gap and the permittivities, and pydefect 0.10.1 for the correction", "known_error": "Twenty donors' levels were 0.13 eV from measured ones on average, but the eight deeper than 0.1 eV were 0.3 off and the worst 1.2."}, "notes": ["Charges from +1 to −1 were calculated, in a supercell of 72 atoms whose images lie 9.6 Å apart. There, at one mean-value k-point, away from Γ, VASP relaxed twelve defect structures with PBEsol, and then, with r²SCAN, the best at each charge that the defect held. A relaxation stops, often at its first step in the second functional, once it is predicted to gain under 4 meV more in the first or 8 meV in the second, and that gain is counted. One that runs out of steps may have up to 50 meV left. The size correction (after Kumagai and Oba) uses a static permittivity of 14.2 to 17.7 by axis. Of two sites it is on the one that is lowest at a charge of +1, by 0.03 eV in PBEsol. Its other charges were started only there, and on another site its levels may differ.", "VASP then ran HSE06 on three of the defect's structures and on the perfect cell, with the atoms held. Those are the states that were stable in r²SCAN or might become so, and the hybrid hasn't tested any other charge. The valence-band top is the perfect cell's highest level, moved by r²SCAN's step from its k-point to the true top, and the gap of 4.1 eV is HSE06's by our DFT code. These values leave out spin–orbit coupling, which hardly changes the ground state's gap.", "Only the nearest neighbours are listed, so longer bonds may be left out.", "The remaining notes are on the crystal's structure and ground state.", "The gap in r²SCAN is typically 20 to 30% too narrow, by our tests."], "caution": "Some of these results are doubtful; see the notes after them.", "structure": {"cell": {"a": 6.779, "b": 6.831, "c": 3.201}, "sites": [["Hf", "2a", 0, 0, 0], ["Sn", "2c", 0.5, 0, 0.5], ["O", "4h", 0.1957, 0, 0.5], ["O", "4i", 0, 0.3062, 0]], "relaxed_in": "r²SCAN", "starting_structure": "a calculated one, made by putting other elements into a structure from the Materials Project or the Crystallography Open Database and relaxing it with the learned potential PET-OMat"}, "values": {"host_band_gap_eV": 4.12, "stable_charges": [1, 0], "further_charges_may_be_stable": true, "transition_levels": [{"charges": "+1/0", "above_valence_band_eV": 4.1, "below_conduction_band_eV": 0.02, "kind": "shallow donor"}]}, "ground_state": {"method": "r²SCAN", "program": "our DFT code", "energy_above_hull_meV_per_atom": 26, "magnetic_order": "none"}, "notes_on_the_results": {"notes": ["As the Fermi level rises through the gap, the defect's charge goes from +1 to 0. (+1/0) is shallow: no deeper state of its electron was found, and a hydrogen-like model with a calculated band mass of 0.37 free-electron masses binds it by roughly 0.019 eV. No negative state was found to be stable in the gap (but no starting structure put a second electron into the first one's distortion).", "Counting from the valence-band top, the study from r²SCAN's energies, in the same gap, has (+1/0) at 4.06 eV. That study's energy at a charge of 0 isn't plain r²SCAN's, whose self-interaction tends to spread a carrier. The trapped electron's energy is taken from its orbital, as calculated in the same structure without that carrier. Not all of that study's levels are settled.", "At a charge of +1, it has 1 Sn at 2.20 Å, 2 Hf at 2.21 Å and 1 O at 2.61 Å, where O had 1 Sn at 2.06 Å, 2 Hf at 2.08 Å and 1 O at 2.65 Å.", "At a charge of −1 the extra electrons spread widely from each of the search's usual starting structures that settled in PBEsol, whose conduction band lies too low. So four distorted starting structures were relaxed again at a k-point where that band lies 0.75 eV higher. The lowest structure that kept those electrons localised was relaxed in r²SCAN at the usual k-point, and kept them there too.", "A shallow level's depth isn't the hybrid's own, since the model takes its mass and permittivity from the study in r²SCAN. HSE06 often makes so wide a gap too narrow, by a few tenths of an eV or, in the widest, by over 2 eV, so levels may lie further from one edge or both than is given, and one just inside the true gap may be missed."]}, "run_times": {"this_property": ["Our DFT code, r²SCAN single point (6 atoms, 128 k-points): 15 s on 4 vCPUs (AMD EPYC 7R43).", "Our DFT code, HSE06 single point (6 atoms, 64 k-points): 5 s on 16 vCPUs (AMD EPYC).", "Our DFT code, r²SCAN single point with band energies (6 atoms, 250 k-points, bands at 4 k-points): 7 s on 4 vCPUs (Intel Xeon Platinum 8488C).", "Our DFT code, r²SCAN DFPT Γ-point phonons, permittivity and Born charges with their ground state (6 atoms, 128 k-points, further k-points of its own for the field's response): 26 s on 4 vCPUs (Intel Xeon 6975P-C).", "pydefect, finite-size charge corrections, 17 runs: 2 to 3 s each on 4 vCPUs, summing to 43 s.", "Its runs, timed or not, include those on the perfect crystal, and the semilocal search for the defect's structures."]}}